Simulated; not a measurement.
{"formula": "La5Pt2Au2", "space_group": "Cmce", "property": "Mössbauer parameters", "of": {"nucleus": "197Au"}, "method": {"name": "r²SCAN", "program": "dft", "known_error": "Those of linear gold(I) were 11 to 38% too small, and those of square-planar gold(III) up to 1.9 mm/s off, most of all where the measured one is near zero."}, "notes": ["Spin–orbit coupling is left out, which can move the gradients at and beside Pt and Au. In our tests it moved some heavy elements' by next to nothing, and Bi's in Bi₂Se₃ by over half.", "Where the asymmetry is near 1, the signs and Vzz's axis say little.", "The line was fitted to shifts from −1.47 to +2.45 mm/s, so one outside that range may be further off."], "structure": {"cell": {"a": 16.099, "b": 7.757, "c": 8.033}, "sites": [["La", "4a", 0, 0, 0], ["La", "16g", 0.1325, 0.1659, 0.3308], ["Pt", "8f", 0, 0.1328, 0.6312], ["Au", "8d", 0.2076, 0, 0]], "relaxed_in": "r²SCAN", "starting_structure": "a calculated one from the Alexandria database"}, "values": {"sites": {"Au": {"isomer_shift_mm_per_s": null, "quadrupole_splitting_mm_per_s": 1.91, "Vzz_1e21_V_per_m2": 15.7, "asymmetry": 0.97}}}, "ground_state": {"method": "r²SCAN", "program": "dft", "energy_above_hull_meV_per_atom": 42, "magnetic_order": "none"}, "notes_on_the_results": {"notes": ["The parameters are for atoms at rest. Velocities are for the γ ray of 77.3 keV. The splitting has the sign of eQVzz, for the ground level's tabulated quadrupole moment Q of +547 mb (Stone, IAEA, INDC(NDS)-0833, 2021).", "At Au the isomer shift comes out as +7.69 mm/s.", "At Au the asymmetry is so near 1 that the quadrupole splitting and Vzz have no sign.", "By Löwdin's projections in the DFT code, Au's d orbitals hold 9.58 electrons, and dxy + dx²−y² − (dxz + dyz)/2 − dz² is 0.00, with z along the axis of Vzz. These counts move charge from anions to cations, so they compare only between sites with like neighbours, and to about 0.03 electron. A positive imbalance makes Vzz more positive, but uneven p orbitals, which aren't counted, often outweigh it.", "The isomer shift is against a source in Pt, from the density at the nucleus by a straight line that is fitted to the measured shifts of 12 sites. It misses those by nearly a fifth of their range, so the shift isn't given as a value."]}, "run_times": {"this_property": ["r²SCAN single point with electric field gradients (18 atoms, 384 k-points): 1.7 min on 4 vCPUs (AMD EPYC).", "r²SCAN single point with electric field gradients on a coarser k-mesh as a check (18 atoms, 162 k-points): 2.5 min on 4 vCPUs (Intel Xeon).", "r²SCAN single point (18 atoms, 162 k-points): 47 s on 16 vCPUs (Intel Xeon).", "Together these used 29 vCPU-minutes."]}}